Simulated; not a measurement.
{"formula": "C20H16Cl6N4O4", "space_group": "P-1", "property": "band gap", "method": {"name": "HSE06, without phonons or spin–orbit coupling, but for the values that name the coupling", "program": "dft", "known_error": ""}, "notes": ["Coordinates of k are in the reciprocal axes of the conventional cell."], "structure": {"cell": {"a": 7.308, "b": 8.827, "c": 9.275, "alpha": 98.99, "beta": 95.16, "gamma": 102.04}, "sites": [["C", "2i", 0.0328, 0.017, 0.1566], ["C", "2i", 0.048, 0.872, 0.9028], ["C", "2i", 0.0807, 0.8874, 0.0715], ["C", "2i", 0.23, 0.7124, 0.4764], ["C", "2i", 0.2389, 0.4452, 0.7767], ["C", "2i", 0.2543, 0.4749, 0.0335], ["C", "2i", 0.3057, 0.3098, 0.769], ["C", "2i", 0.3222, 0.341, 0.0335], ["C", "2i", 0.3499, 0.2559, 0.8992], ["C", "2i", 0.4234, 0.115, 0.8926], ["H", "2i", 0.1331, 0.7218, 0.558], ["H", "2i", 0.1688, 0.6304, 0.9055], ["H", "2i", 0.2032, 0.4946, 0.6813], ["H", "2i", 0.2015, 0.7697, 0.3838], ["H", "2i", 0.2294, 0.5474, 0.1314], ["H", "2i", 0.3249, 0.2475, 0.6633], ["H", "2i", 0.3547, 0.3015, 0.1357], ["H", "2i", 0.4398, 0.051, 0.7856], ["O", "2i", 0.0969, 0.7605, 0.8275], ["O", "2i", 0.1435, 0.7832, 0.121], ["N", "2i", 0.2161, 0.5242, 0.9068], ["N", "2i", 0.4671, 0.0676, 0.0129], ["Cl", "2i", 0.066, 0.0354, 0.3466], ["Cl", "2i", 0.2064, 0.508, 0.4046], ["Cl", "2i", 0.4615, 0.8013, 0.5653]], "relaxed_in": "r²SCAN+rVV10", "starting_structure": "a measured one from the Crystallography Open Database"}, "values": {"band_gap_eV": 1.51, "gap_type": "direct", "valence_top_at": "zone-boundary point k = (0, 0.5, −0.5)", "conduction_bottom_at": "zone-boundary point k = (0, 0.5, −0.5)", "least_direct_gap_eV": 1.51, "band_gap_with_spin_orbit_eV": 1.51}, "ground_state": {"method": "r²SCAN+rVV10", "program": "dft", "energy_above_hull_meV_per_atom": 335, "band_gap_eV": 0.86, "magnetic_order": "none"}, "notes_on_the_results": {"notes": ["The valence bands are as high at the zone-boundary point k = (0, 0, 0.5), to within 0.01 eV.", "Spin–orbit coupling doesn't change the gap in r²SCAN on this structure, and so is taken not to change HSE06's."]}, "run_times": {"this_property": ["HSE06 single point with band energies (50 atoms, 24 k-points, bands at 5 k-points): 65 s on 32 vCPUs (Intel Xeon).", "r²SCAN single point, 2 runs (50 atoms): 14 s (24 k-points) and 42 s (75 k-points) on 16 vCPUs (Intel Xeon).", "r²SCAN single point with band energies, 2 runs (50 atoms, 48 k-points): 22 s (bands at 75 k-points) and 29 s (bands at 156 k-points) on 16 vCPUs (AMD EPYC).", "r²SCAN+SOC single point with band energies (50 atoms, 36 k-points, with a search for the band edges over many further k-points): 51 s on 16 vCPUs (Intel Xeon).", "Together these used 77 vCPU-minutes.", "Of these, the runs added for a study of the band edges with spin–orbit coupling (methods run: r²SCAN, r²SCAN+SOC) used 42 vCPU-minutes.", "A calculation may also rest on runs that weren't added for it."]}}